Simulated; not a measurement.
{"formula": "K2Ni2Se5", "space_group": "C2/c", "property": "core-level shift in X-ray photoemission", "of": {"line": "K 2p", "reference": "potassium, in space group 229"}, "method": {"name": "r²SCAN without spin–orbit coupling, with a core electron lifted to the Fermi level on one atom in a supercell of 54 atoms, and the valence electrons relaxed (ΔSCF). Our own script subtracts the reference crystal's result", "program": "VASP 6.6.1", "known_error": "Our only tests on magnets were ten lines of Fe, Co, Ni, NiO, Co₃Sn₂S₂, CuBi₂O₄ and VN (to which r²SCAN gives moments), of which divalent Cu's lay 1.5 eV below the measured one, and the others from 0.7 below to 0.4 above, while in ionic oxides without moments most lines were about 1 eV too high."}, "notes": ["A positive shift is a higher binding energy than the reference's. The initial-state part is from the level's depth in the ground state, and the screening part is positive where the hole is screened less well than in the reference. Satellites, vibrations and surfaces are left out.", "The level's depth is from the crystal's own cell, and the screening part from two runs of the supercell with the same settings, with the hole and without. There the hole's atom is a species of its own, and the others may have softer PAW files.", "The reference was calculated at its measured structure.", "The remaining notes are on the crystal's structure and ground state.", "Without a U, r²SCAN+rVV10 can turn an insulating sulfide or selenide with moments into a metal, as r²SCAN did GaV₄S₈ in our tests, though most such metals had no gap in HSE06 either."], "caution": "The crystal's structure or ground state is in some doubt; see the notes after the results.", "values": {"binding_energy_from_the_fermi_level_eV": 292.14, "binding_energy_shift_eV": -2.46, "initial_state_part_eV": -2.82, "screening_part_eV": 0.36, "counted_from": "the Fermi level", "reference_counted_from": "the Fermi level"}, "structure": {"cell": {"a": 10.44, "b": 8.004, "c": 11.022, "beta": 111.34}, "sites": [["K", "8f", 0.2383, 0.1808, 0.3214], ["Ni", "8f", 0.0942, 0.3375, 0.9469], ["Se", "4e", 0, 0.8263, 0.25], ["Se", "8f", -0.0013, 0.4016, 0.3905], ["Se", "8f", 0.1808, 0.0776, 0.0216]], "relaxed_in": "r²SCAN+rVV10", "starting_structure": "a calculated one from the Open Quantum Materials Database"}, "ground_state": {"method": "r²SCAN+rVV10", "program": "our DFT code", "energy_above_hull_meV_per_atom": 96, "magnetic_order": "antiferromagnetic"}, "notes_on_the_results": {"notes": ["The spins were started in the crystal's antiferromagnetic order. The reference, potassium, is calculated with no moments allowed, so any shift includes what the moments themselves do.", "The remaining notes are on the crystal's structure and ground state.", "DFT often gives a metal weak moments that the real one lacks, so this one's may not be real."]}, "run_times": {"this_property": ["VASP, r²SCAN ground state with its core levels, 2 runs: 20 s (1 atom, 15×15×15 k-mesh) and 23 min (18 atoms, 192 k-points, spin-polarised) on 16 vCPUs (AMD EPYC).", "VASP, r²SCAN ΔSCF core-level binding energy from a ground state and a core-hole run, 2 runs (3×3×3 k-mesh): 6.8 min (27 atoms) and 60 min (54 atoms, spin-polarised) on 16 vCPUs (AMD EPYC).", "Together these used 24 vCPU-hours.", "Its runs, timed or not, include those on its reference."]}}